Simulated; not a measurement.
{"formula": "Zr2NiRu", "space_group": "P4/mmm", "property": "optical response and colour of a metal", "method": {"name": "r²SCAN", "program": "dft", "known_error": "In our tests on 21 metals, its reflectance near 633 nm missed the measured one by 4 percentage points in the median, but by 19 to 28 in copper, TiN and AuAl₂, and in an earlier test by 38 in VN."}, "notes": ["The spectrum is that of independent particles, without local fields or spin–orbit coupling. The free electrons' damping isn't calculated, but taken as 0.1 eV. The transitions between bands are smeared by 0.1 eV, and their lifetimes, which would smooth peaks and dips, are left out.", "A reflectance is a flat surface's at normal incidence, and the colour is that of its mirror reflection in daylight. They and ε are means over polarisations. The film is free-standing and has that mean ε, and the sunlight is AM1.5G. The sphere is far smaller than the wavelength, and a value for a range is a mean over photon energy. The dip is the lowest clear local minimum from 390 to 750 nm, and its place is only rough.", "These are the figures of the magnetic order that is given, and can change much with that order. The plasma energy and colour can be far off if the moments are false.", "The lowest plasmon is taken as the first energy at which ε₁ rises through zero with an ε₂ under 2, or under 5 if that zero is sharp. The strongest peak of energy loss can lie far higher. Over 8 eV ε₁ often grazes zero, so the plasmon can be many eV wide, and another zero could have counted. Its energy hasn't been tested against measurement."], "caution": "The crystal's structure or ground state is in some doubt; see the notes after the results.", "values": {"unscreened_plasma_energy_of_free_electrons_eV": 3.41, "polarisation_of_plasmon_and_onset": "none, as they are those of the mean ε", "lowest_plasmon_eV": 13.53, "interband_onset_eV": null, "reflectance_percent": {"450 nm": 43, "550 nm": 50, "633 nm": 50, "650 nm": 51}, "permittivity_at_633_nm": {"ε1": 2.0, "ε2": 18}, "dip_in_reflectance": {"wavelength_nm": 440, "reflectance_percent": 43}, "interband_ε2": {"0.5 eV": 87, "0.75 eV": 59, "1 eV": 34, "1.25 eV": 27, "1.5 eV": 23, "2 eV": 18, "3 eV": 15, "5 eV": 13}, "colour_CIELAB": {"L*": 75, "a*": -1, "b*": 6, "C*": 6}, "sunlight_absorbed_by_an_opaque_piece_percent": 44, "daylight_through_a_10_nm_film_percent": 26, "width_of_hyperbolic_range_eV": 0.0, "absorption_of_a_small_sphere_in_water_um2_per_um3": {"400 to 700 nm": 13, "700 to 1350 nm": 5.5}, "mean_interband_ε2_from_800_to_2500_nm": 41}, "structure": {"cell": {"a": 3.243, "c": 6.422}, "sites": [["Zr", "2g", 0, 0, 0.2458], ["Ni", "1c", 0.5, 0.5, 0], ["Ru", "1d", 0.5, 0.5, 0.5]], "relaxed_in": "r²SCAN", "starting_structure": "a calculated one from the Alexandria database"}, "ground_state": {"method": "r²SCAN", "program": "dft", "energy_above_hull_meV_per_atom": 84, "magnetic_order": "antiferromagnetic"}, "notes_on_the_results": {"notes": ["The mean ε₁ first rises through zero at 1.55 eV, but with an ε₂ of 22 that is too damped to count as a plasmon. The lowest zero that is sharp, or has little loss, is the plasmon at 13.53 eV.", "Up to 8 eV, the mean ε₂ of the transitions between bands has a local peak of 20 at 3.7 eV. It is already over 1 at 0.3 eV, the lowest energy that is looked at, so no onset is given. A clear window, in which it stays under 1 just above the plasmon, is looked for only where the plasmon lies under 5 eV.", "At 633 nm, by axis, ε is 3.6 + 17i across c and −1.3 + 19i along c. Depending on the polarisation, it reflects 48% across c and 54% along c, a contrast of 6 points.", "The absorption of a small sphere of it in water has no strong, clear peak between 0.5 and 5 eV, but rises to 41 μm² per μm³ by 5 eV. The sphere's plasmon needs ε₁ near −3.5 and a small ε₂.", "From 1.48 eV to 2.11 eV, ε₁ is negative for one polarisation and positive for another, and that is the widest of several such stretches. But to count as hyperbolic it has to be larger in size than ε₂ in both, and no such range is 0.05 eV wide. Within that stretch it comes nearest at 1.88 eV, where ε is 2.2 + 18i across c and −2.7 + 21i along c.", "The remaining notes are on the crystal's structure and ground state.", "Only some starts reach its moments, and DFT often gives such a metal moments that the real one lacks, so this one's may not be real."]}, "run_times": {"this_property": ["r²SCAN single point with independent-particle optics (8 atoms, 1,728 k-points, 141 bands, k·p interpolation between the k-points, spin-polarised): 95 s on 16 vCPUs (AMD EPYC)."]}}